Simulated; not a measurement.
{"formula": "Ba2NiSb2", "space_group": "C2/m", "property": "Mössbauer parameters", "of": {"nucleus": "121Sb"}, "method": {"name": "r²SCAN+rVV10", "program": "dft", "known_error": "In our tests its isomer shifts missed 16 measured ones by 0.5 mm/s on average, and its quadrupole couplings missed 83 measured ones of various elements, three of them Sb's, by 10% in the median."}, "notes": ["The parameters are for atoms at rest. Velocities are for the γ ray of 37.13 keV. The coupling is eQVzz, for the ground level's tabulated quadrupole moment Q of −543 mb (Stone, IAEA, INDC(NDS)-0833, 2021). A site's number counts its element's sites in the structure's order.", "The isomer shift is against InSb, from the density at the nucleus by a straight line that is fitted to the measured shifts of 16 sites. In our tests that line put InSb itself at +0.47 mm/s, and not at zero. How well it ranks similar crystals hasn't been tested.", "Spin–orbit coupling is left out, which can move the gradients at and beside Sb. In our tests it moved some heavy elements' by next to nothing, and Bi's in Bi₂Se₃ by over half."], "structure": {"cell": {"a": 12.616, "b": 4.414, "c": 12.167, "beta": 108.21}, "sites": [["Ba", "4i", 0.0845, 0, 0.4004], ["Ba", "4i", 0.3111, 0, 0.8673], ["Ni", "4i", 0.4265, 0, 0.1838], ["Sb", "4i", 0.0449, 0, 0.899], ["Sb", "4i", 0.3478, 0, 0.3472]], "relaxed_in": "r²SCAN+rVV10", "starting_structure": "a guess, made by putting other elements into a known structure and scaling its cell"}, "values": {"sites": {"Sb1": {"isomer_shift_mm_per_s": 0.87, "quadrupole_coupling_mm_per_s": -13.51, "Vzz_1e21_V_per_m2": 30.8, "asymmetry": 0.18, "Vzz_axis": "at 62° to its shortest bond (to Ni)"}, "Sb2": {"isomer_shift_mm_per_s": 0.93, "quadrupole_coupling_mm_per_s": -5.79, "Vzz_1e21_V_per_m2": 13.2, "asymmetry": 0.28, "Vzz_axis": "along b"}}, "mean_isomer_shift_mm_per_s": 0.9}, "ground_state": {"method": "r²SCAN+rVV10", "program": "dft", "energy_above_hull_meV_per_atom": 89, "magnetic_order": "none"}, "notes_on_the_results": {"notes": ["By Löwdin's projections, Sb1's valence shell holds 1.55 s and 3.69 p electrons, of which the p orbital along the axis of Vzz holds 1.01 electrons, and the two across it 1.34 each on average; Sb2's valence shell holds 1.55 s and 3.86 p electrons, of which the p orbital along the axis of Vzz holds 1.21 electrons, and the two across it 1.32 each on average. These counts move charge from anions to cations, so they compare only between sites with like neighbours, and to about 0.03 electron. In our tests such counts followed large changes of a gradient, but not always those of about 10%. In a few test crystals an s electron was worth about −19 mm/s of shift, and a p electron +1."]}, "run_times": {"this_property": ["r²SCAN+rVV10 single point with electric field gradients, 2 runs (10 atoms): 29 s (675 k-points) and 49 s (1,458 k-points) on 16 vCPUs (AMD EPYC).", "r²SCAN+rVV10 single point (10 atoms, 288 k-points): 25 s on 16 vCPUs (AMD EPYC).", "Together these used 27 vCPU-minutes."]}}